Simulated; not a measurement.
{"formula": "Y2MgPd9", "space_group": "P4/mmm", "property": "plasma frequency and Fermi velocity", "method": {"name": "r²SCAN", "program": "The DFT code and BoltzTraP2 26.3.1", "known_error": "In our tests on 28 metals, its plasma frequencies missed the measured ones by 13% in the median and were mostly too high, most of all in the magnets Fe and FeSn, at 1.7 and 2.6 times the measured."}, "notes": ["BoltzTraP2 interpolated the bands from 1683 irreducible k-points. The sums over the Fermi surface are at 300 K, without spin–orbit coupling. The plasma frequency is Drude's, unscreened. All electrons are taken to have one mean free path λ, which isn't calculated. Correlations that make electrons heavier are left out."], "structure": {"cell": {"a": 4.064, "c": 12.02}, "sites": [["Y", "2g", 0, 0, 0.3268], ["Mg", "1a", 0, 0, 0], ["Pd", "1c", 0.5, 0.5, 0], ["Pd", "2e", 0, 0.5, 0.5], ["Pd", "2h", 0.5, 0.5, 0.33], ["Pd", "4i", 0, 0.5, 0.1567]], "relaxed_in": "r²SCAN", "starting_structure": "a calculated one from the Alexandria database"}, "values": {"plasma_frequency_eV": 4.06, "rms_fermi_velocity_1e5_m_per_s": 3.7, "resistivity_times_mean_free_path_1e-16_ohm_m2": 13.7, "lowest_plasma_frequency_eV": 3.39, "highest_plasma_frequency_eV": 4.36, "resistivity_times_mean_free_path_along_best_axis_1e-16_ohm_m2": 12.7, "resistivity_times_mean_free_path_along_worst_axis_1e-16_ohm_m2": 16.3}, "ground_state": {"method": "r²SCAN", "program": "dft", "energy_above_hull_meV_per_atom": 13, "magnetic_order": "none"}, "notes_on_the_results": {"notes": ["The plasma frequency is 4.36 eV in the ab plane and 3.39 along c, with a root mean square of 4.06. On their own k-mesh, these sums have 0.76 states per eV and atom at the Fermi level.", "The resistivity times λ is 12.7 × 10⁻¹⁶ Ω m² in the ab plane and 16.3 along c, with a harmonic mean of 13.7."]}, "run_times": {"this_property": ["r²SCAN single point with band energies (12 atoms, 256 k-points, bands at 50 k-points): 26 s on 4 vCPUs (AMD EPYC).", "r²SCAN single point with band energies, 10 runs (12 atoms, 256 k-points): from 11 s (bands at 115 k-points) to 28 s (bands at 320 k-points) on 16 vCPUs, summing to 3.4 min.", "BoltzTraP2, band interpolation and Boltzmann transport, 5 runs (12 atoms, 9 bands): from 6 s (50 irreducible k-points) to 25 s (1,683 irreducible k-points) on 4 vCPUs (AMD EPYC), summing to 59 s.", "Together these used 60 vCPU-minutes."]}}